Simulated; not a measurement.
{"series": "Ions by the loss of X from AlF2X, in the gas", "what_changes": "the ligand X", "about": "These values are gathered from the members' own records, and the series may have further members that aren't given here. A pair of members is compared in the methods that have both. The methods disagree on it if two put it in opposite orders, each by more than any stated margin, and it's otherwise too close to tell if one is within that margin. Signs are counted likewise. A percentage is null where the mean size is within the margin. Agreement between methods doesn't show that they're right.", "quantities": [{"quantity": "the threshold at 0 K of dissociative attachment, with the electron on what is lost, in eV", "methods_and_checks": ["A threshold is the least energy that an electron has to bring for the parts at rest, with no barrier or resonance calculated, and a negative one means that the step gives out energy. Single points in PySCF, in a triple-zeta basis with diffuse functions (quadruple zeta for CCSD(T)), on ωB97X-D3(BJ) structures, with a shared spin–orbit shift and, unless the value is vertical, zero-point energy. A member may never have been made. Each ion has the lowest form that any start reached. Other isomers weren't searched for, and may lie lower. Thresholds of attachment aren't checked against measurements."], "members": [{"member": "e⁻ + AlHF2 → AlF2 + H⁻ (X = H)", "ωB97M-V": 2.94, "PBE0-D3(BJ)": 2.85, "r²SCAN-D4": 2.78, "B2GP-PLYP-D3(BJ)": 3.05, "CCSD(T)": 2.94}, {"member": "e⁻ + AlMeF2 → AlF2 + CH3⁻ (X = Me)", "ωB97M-V": 3.68, "PBE0-D3(BJ)": 3.57, "r²SCAN-D4": 3.48, "B2GP-PLYP-D3(BJ)": 3.6, "CCSD(T)": 3.57}, {"member": "e⁻ + AlF3 → AlF2 + F⁻ (X = F)", "ωB97M-V": 3.31, "PBE0-D3(BJ)": 3.14, "r²SCAN-D4": 3.2, "B2GP-PLYP-D3(BJ)": 3.23, "CCSD(T)": 3.35}, {"member": "e⁻ + AlF2Cl → AlF2 + Cl⁻ (X = Cl)", "ωB97M-V": 1.46, "PBE0-D3(BJ)": 1.32, "r²SCAN-D4": 1.33, "B2GP-PLYP-D3(BJ)": 1.4, "CCSD(T)": 1.47}, {"member": "e⁻ + AlF2Br → AlF2 + Br⁻ (X = Br)", "ωB97M-V": 1.04, "PBE0-D3(BJ)": 0.91, "r²SCAN-D4": 0.9, "B2GP-PLYP-D3(BJ)": 0.99, "CCSD(T)": 1.02}, {"member": "e⁻ + AlF2I → AlF2 + I⁻ (X = I)", "ωB97M-V": 0.54, "PBE0-D3(BJ)": 0.44, "r²SCAN-D4": 0.4, "B2GP-PLYP-D3(BJ)": 0.54, "CCSD(T)": 0.51}, {"member": "e⁻ + AlF2(NH2) → AlF2 + NH2⁻ (X = NH2, amido)", "ωB97M-V": 4.0, "PBE0-D3(BJ)": 3.86, "r²SCAN-D4": 3.82, "B2GP-PLYP-D3(BJ)": 3.92, "CCSD(T)": 3.9}], "agreement": {"margin": 0.05, "all methods": {"on_each_member's_sign": {"agree": 7, "disagree": 0}, "on_each_pair's_order": {"agree": 21, "disagree": 0}}, "PBE0-D3(BJ) against ωB97M-V": {"on_each_member's_sign": {"agree": 7, "disagree": 0}, "on_each_pair's_order": {"agree": 21, "disagree": 0}, "mean_difference": -0.126, "mean_absolute_difference_as_percent_of_the_mean_size": 5.2, "mean_absolute_difference_in_changes_between_members_as_percent_of_their_mean_size": 2.0}, "r²SCAN-D4 against ωB97M-V": {"on_each_member's_sign": {"agree": 7, "disagree": 0}, "on_each_pair's_order": {"agree": 21, "disagree": 0}, "mean_difference": -0.151, "mean_absolute_difference_as_percent_of_the_mean_size": 6.2, "mean_absolute_difference_in_changes_between_members_as_percent_of_their_mean_size": 2.2}, "B2GP-PLYP-D3(BJ) against ωB97M-V": {"on_each_member's_sign": {"agree": 7, "disagree": 0}, "on_each_pair's_order": {"agree": 21, "disagree": 0}, "mean_difference": -0.0343, "mean_absolute_difference_as_percent_of_the_mean_size": 2.7, "mean_absolute_difference_in_changes_between_members_as_percent_of_their_mean_size": 4.3}, "CCSD(T) against ωB97M-V": {"on_each_member's_sign": {"agree": 7, "disagree": 0}, "on_each_pair's_order": {"agree": 21, "disagree": 0}, "mean_difference": -0.03, "mean_absolute_difference_as_percent_of_the_mean_size": 1.8, "mean_absolute_difference_in_changes_between_members_as_percent_of_their_mean_size": 4.0}}}, {"quantity": "the threshold at 0 K of dissociative ionisation, in eV", "methods_and_checks": ["A threshold is the least energy that an electron has to bring for the parts at rest, with no barrier or resonance calculated, and a negative one means that the step gives out energy. Single points in PySCF, in a triple-zeta basis with diffuse functions (quadruple zeta for CCSD(T)), on ωB97X-D3(BJ) structures, with a shared spin–orbit shift and, unless the value is vertical, zero-point energy. A member may never have been made. Each ion has the lowest form that any start reached. Other isomers weren't searched for, and may lie lower. The check that follows covers only the members that are marked as within it. On 16 measured thresholds of dissociative ionisation (of halomethanes, three hydrides and three carbonyls), ωB97M-V is off by a mean of 0.25 eV (2.1%), which passes the limit of 3% that was set beforehand, as do its trends."], "members": [{"member": "e⁻ + AlHF2 → AlF2⁺ + H + 2 e⁻ (X = H)", "ωB97M-V": 12.28, "PBE0-D3(BJ)": 12.23, "r²SCAN-D4": 12.26, "B2GP-PLYP-D3(BJ)": 12.23, "CCSD(T)": 12.3}, {"member": "e⁻ + AlMeF2 → AlF2⁺ + CH3 + 2 e⁻ (X = Me)", "ωB97M-V": 12.3, "PBE0-D3(BJ)": 12.29, "r²SCAN-D4": 12.15, "B2GP-PLYP-D3(BJ)": 12.22, "CCSD(T)": 12.26}, {"member": "e⁻ + AlF3 → AlF2⁺ + F + 2 e⁻ (X = F)", "ωB97M-V": 15.22, "PBE0-D3(BJ)": 15.16, "r²SCAN-D4": 15.29, "B2GP-PLYP-D3(BJ)": 15.25, "CCSD(T)": 15.32}, {"member": "e⁻ + AlF2Cl → AlF2⁺ + Cl + 2 e⁻ (X = Cl)", "ωB97M-V": 13.62, "PBE0-D3(BJ)": 13.64, "r²SCAN-D4": 13.7, "B2GP-PLYP-D3(BJ)": 13.58, "CCSD(T)": 13.63}, {"member": "e⁻ + AlF2Br → AlF2⁺ + Br + 2 e⁻ (X = Br)", "ωB97M-V": 12.84, "PBE0-D3(BJ)": 12.97, "r²SCAN-D4": 13.03, "B2GP-PLYP-D3(BJ)": 12.89, "CCSD(T)": 12.91}, {"member": "e⁻ + AlF2I → AlF2⁺ + I + 2 e⁻ (X = I)", "ωB97M-V": 12.03, "PBE0-D3(BJ)": 12.2, "r²SCAN-D4": 12.21, "B2GP-PLYP-D3(BJ)": 12.12, "CCSD(T)": 12.08}, {"member": "e⁻ + AlF2(NH2) → AlF2⁺ + NH2 + 2 e⁻ (X = NH2, amido)", "ωB97M-V": 13.24, "PBE0-D3(BJ)": 13.2, "r²SCAN-D4": 13.15, "B2GP-PLYP-D3(BJ)": 13.23, "CCSD(T)": 13.25}], "agreement": {"margin": 0.05, "all methods": {"on_each_member's_sign": {"agree": 7, "disagree": 0}, "on_each_pair's_order": {"agree": 18, "disagree": 2, "too_close_to_tell": 1}}, "PBE0-D3(BJ) against ωB97M-V": {"on_each_member's_sign": {"agree": 7, "disagree": 0}, "on_each_pair's_order": {"agree": 19, "disagree": 0, "too_close_to_tell": 2}, "mean_difference": 0.0229, "mean_absolute_difference_as_percent_of_the_mean_size": 0.5, "mean_absolute_difference_in_changes_between_members_as_percent_of_their_mean_size": 8.4}, "r²SCAN-D4 against ωB97M-V": {"on_each_member's_sign": {"agree": 7, "disagree": 0}, "on_each_pair's_order": {"agree": 18, "disagree": 1, "too_close_to_tell": 2}, "mean_difference": 0.0371, "mean_absolute_difference_as_percent_of_the_mean_size": 0.9, "mean_absolute_difference_in_changes_between_members_as_percent_of_their_mean_size": 12.6}, "B2GP-PLYP-D3(BJ) against ωB97M-V": {"on_each_member's_sign": {"agree": 7, "disagree": 0}, "on_each_pair's_order": {"agree": 20, "disagree": 0, "too_close_to_tell": 1}, "mean_difference": -0.00143, "mean_absolute_difference_as_percent_of_the_mean_size": 0.4, "mean_absolute_difference_in_changes_between_members_as_percent_of_their_mean_size": 5.9}, "CCSD(T) against ωB97M-V": {"on_each_member's_sign": {"agree": 7, "disagree": 0}, "on_each_pair's_order": {"agree": 20, "disagree": 0, "too_close_to_tell": 1}, "mean_difference": 0.0314, "mean_absolute_difference_as_percent_of_the_mean_size": 0.3, "mean_absolute_difference_in_changes_between_members_as_percent_of_their_mean_size": 4.4}}}, {"quantity": "the threshold at 0 K of dissociative attachment, with the electron on what remains, in eV", "methods_and_checks": ["A threshold is the least energy that an electron has to bring for the parts at rest, with no barrier or resonance calculated, and a negative one means that the step gives out energy. Single points in PySCF, in a triple-zeta basis with diffuse functions (quadruple zeta for CCSD(T)), on ωB97X-D3(BJ) structures, with a shared spin–orbit shift and, unless the value is vertical, zero-point energy. A member may never have been made. Each ion has the lowest form that any start reached. Other isomers weren't searched for, and may lie lower. Thresholds of attachment aren't checked against measurements."], "members": [{"member": "e⁻ + AlHF2 → AlF2⁻ + H (X = H)", "ωB97M-V": 1.63, "PBE0-D3(BJ)": 1.54, "r²SCAN-D4": 1.68, "B2GP-PLYP-D3(BJ)": 1.68, "CCSD(T)": 1.67}, {"member": "e⁻ + AlMeF2 → AlF2⁻ + CH3 (X = Me)", "ωB97M-V": 1.65, "PBE0-D3(BJ)": 1.6, "r²SCAN-D4": 1.57, "B2GP-PLYP-D3(BJ)": 1.67, "CCSD(T)": 1.63}, {"member": "e⁻ + AlF3 → AlF2⁻ + F (X = F)", "ωB97M-V": 4.56, "PBE0-D3(BJ)": 4.46, "r²SCAN-D4": 4.71, "B2GP-PLYP-D3(BJ)": 4.7, "CCSD(T)": 4.69}, {"member": "e⁻ + AlF2Cl → AlF2⁻ + Cl (X = Cl)", "ωB97M-V": 2.97, "PBE0-D3(BJ)": 2.95, "r²SCAN-D4": 3.13, "B2GP-PLYP-D3(BJ)": 3.03, "CCSD(T)": 3.0}, {"member": "e⁻ + AlF2Br → AlF2⁻ + Br (X = Br)", "ωB97M-V": 2.19, "PBE0-D3(BJ)": 2.27, "r²SCAN-D4": 2.45, "B2GP-PLYP-D3(BJ)": 2.34, "CCSD(T)": 2.28}, {"member": "e⁻ + AlF2I → AlF2⁻ + I (X = I)", "ωB97M-V": 1.38, "PBE0-D3(BJ)": 1.51, "r²SCAN-D4": 1.63, "B2GP-PLYP-D3(BJ)": 1.57, "CCSD(T)": 1.45}, {"member": "e⁻ + AlF2(NH2) → AlF2⁻ + NH2 (X = NH2, amido)", "ωB97M-V": 2.59, "PBE0-D3(BJ)": 2.51, "r²SCAN-D4": 2.57, "B2GP-PLYP-D3(BJ)": 2.68, "CCSD(T)": 2.63}], "agreement": {"margin": 0.05, "all methods": {"on_each_member's_sign": {"agree": 7, "disagree": 0}, "on_each_pair's_order": {"agree": 18, "disagree": 2, "too_close_to_tell": 1}}, "PBE0-D3(BJ) against ωB97M-V": {"on_each_member's_sign": {"agree": 7, "disagree": 0}, "on_each_pair's_order": {"agree": 19, "disagree": 0, "too_close_to_tell": 2}, "mean_difference": -0.0186, "mean_absolute_difference_as_percent_of_the_mean_size": 3.2, "mean_absolute_difference_in_changes_between_members_as_percent_of_their_mean_size": 8.3}, "r²SCAN-D4 against ωB97M-V": {"on_each_member's_sign": {"agree": 7, "disagree": 0}, "on_each_pair's_order": {"agree": 18, "disagree": 1, "too_close_to_tell": 2}, "mean_difference": 0.11, "mean_absolute_difference_as_percent_of_the_mean_size": 5.7, "mean_absolute_difference_in_changes_between_members_as_percent_of_their_mean_size": 12.7}, "B2GP-PLYP-D3(BJ) against ωB97M-V": {"on_each_member's_sign": {"agree": 7, "disagree": 0}, "on_each_pair's_order": {"agree": 20, "disagree": 0, "too_close_to_tell": 1}, "mean_difference": 0.1, "mean_absolute_difference_as_percent_of_the_mean_size": 4.1, "mean_absolute_difference_in_changes_between_members_as_percent_of_their_mean_size": 6.0}, "CCSD(T) against ωB97M-V": {"on_each_member's_sign": {"agree": 7, "disagree": 0}, "on_each_pair's_order": {"agree": 20, "disagree": 0, "too_close_to_tell": 1}, "mean_difference": 0.0543, "mean_absolute_difference_as_percent_of_the_mean_size": 2.5, "mean_absolute_difference_in_changes_between_members_as_percent_of_their_mean_size": 4.6}}}]}